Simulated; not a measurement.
{"step": "SiFI2* → SiI2* + F*", "face": "NiSi(111)", "about": "Part of a network of reactions for the thermal atomic layer deposition of NiSi on itself. The slab was cut from the crystal at rev-vdW-DF2's lattice (a = 5.156, b = 3.364, c = 5.600 Å), and is 8.2 Å thick, with its lowest 57% of atoms held and Ni and Si outermost. In rev-vdW-DF2 it had the lowest surface energy, by only 1 to 3%, of 39 endings of 9 low-index faces that aren't polar, each in its smallest cell, at chemical potentials midway between those of the film's equilibria with its two neighbouring solids. In rev-vdW-DF2's tests of this slab with Cl, CO and an adatom, a finer k-mesh than the energies' moved an energy of adsorption by up to 0.01 eV (0.8%), a wider cell (where the site was the same) by 0.009 eV (0.7%), and more held layers by 0.03 eV (2.3%), where the percentages are of those energies' mean size.", "method": "Plane-wave PAW DFT in our DFT code. rev-vdW-DF2 made the structures and vibrations, from starts that learned potentials proposed, and r²SCAN+rVV10, optB88-vdW and RPBE are single points on those structures. optB88-vdW is close kin to rev-vdW-DF2, so their agreement shows little, and RPBE has no dispersion, so it binds large fragments too weakly. A star marks what is adsorbed. Each fragment is alone in its cell on a clean face, where a film that grows is crowded and rough. Energies are electronic, with no zero-point energy unless they say so. The slab is Ni42Si48, with its lowest 51 atoms held, in a cell of 1.16 nm² by 25 Å, with a dipole correction. Its k-mesh is 2×2 shifted for structures and 3×3 shifted for energies, which are extrapolated from a Gaussian smearing of 0.2 eV. Each energy had a search for lower electronic states. rev-vdW-DF2's also tested for a magnet, and the other methods have spin only where it found one. Wavenumbers are with the slab held still, so by the reduced mass the stretch of a bond to one of its atoms is too low, by up to about half where that atom is much the lighter. Reactants and products are each at their lowest found, and apart, from runs that aren't among those timed here. Atoms count as bonded within 1.22 times the sum of their covalent radii plus 0.1 Å, and hollows of different stacking aren't told apart.", "search": "The learned potential PET-MAD began 18 scans and 40 guesses with the bonds half made, and refined the lowest, which it also tried at 24 other places. Another learned potential climbed from 32 copies of the lowest tops. DFT tried 2 of the lowest paths, and a lower one may exist. Moves between sites and conformers are taken to be faster than the step. One calculator jumped between all these structures, which is the likely cause of any warning on its trajectory's energy.", "known_errors": ["Against 15 barriers of small molecules on Ru, Rh, Ir and NiAl, derived from measurements (three are those of functionals that match molecular beams, one of them RPBE), the mean absolute error was 0.41 eV (46% of the mean size) in rev-vdW-DF2, 0.50 (55%) in r²SCAN+rVV10, 0.35 (39%) in optB88-vdW and 0.16 (18%) in RPBE. On average rev-vdW-DF2 put the 7 from the gas 0.56 eV (77%) too low, the 5 splittings on the surface 0.29 eV (31%) too low and the 3 recombinations 0.28 eV (22%) too high. In rev-vdW-DF2, 29 differences between them of over 0.2 eV (0.87 on average) were 58% off, and 86% had the right sign. So rev-vdW-DF2 missed our pass mark (0.2 eV and 25%, with differences under 50% off and 85% right in sign). RPBE met it. Trends between faces are barely tested. No measured case had a halogen, a precursor or a large ligand, or was on Mo or a silicide.", "A random 162 steps were searched again on PET-MAD alone, about three times as hard and from another seed. In rev-vdW-DF2 its top was over 0.1 eV lower (about 14% of a typical barrier) in 24, and that much higher in 11. Only 10 of the lower ones were converged saddles that lead to the products, and those were at most 0.5 eV lower.", "As a test of the program alone, VASP made r²SCAN+rVV10 single points on the same structures for 1099 steps of smaller fragments without spin. Its barriers differed from our DFT code's by a mean 0.004 eV (0.6% of their mean size), and by at most 0.03."], "outcome": "In DFT a rough band between a minimum of the reactants and one of the products showed no saddle above both, so the top is the highest minimum on it.", "top_above_the_reactants_eV": {"rev-vdW-DF2": 0.51, "r²SCAN+rVV10": 0.53, "optB88-vdW": 0.5, "RPBE": 0.41, "range": "0.12 eV, 25% of their mean size (0.03 eV without RPBE)"}, "reaction_energy_eV": {"rev-vdW-DF2": -0.59, "r²SCAN+rVV10": -0.89, "optB88-vdW": -0.53, "RPBE": -0.61, "range": "0.36 eV, 55% of their mean size (0.36 eV without RPBE)", "signs": "agree"}, "rates": {"about": "By transition-state theory, at kT/h over the highest in free energy of the top and the two sides, with no tunnelling, diffusion or count of equivalent paths. Where two fragments meet, a constant is per site, and is to be multiplied by both coverages. The adsorbate's atoms vibrate harmonically on a rigid slab, with imaginary modes and those under 50 cm⁻¹ raised to that, which understates the entropy of what is loosely bound.", "°C": [200, 300, 400], "forward": {"rev-vdW-DF2_zero_point_change_to_the_top_eV": -0.02, "rev-vdW-DF2_prefactor_over_the_top_at_300_°C_per_s": "1.1e+13", "log10_rate_constant_per_s": {"rev-vdW-DF2": [7.7, 8.7, 9.4], "r²SCAN+rVV10": [7.5, 8.6, 9.3], "optB88-vdW": [7.8, 8.8, 9.5], "RPBE": [8.8, 9.6, 10.2], "range": [1.3, 1.0, 0.9], "range_without_RPBE": [0.3, 0.2, 0.2]}}, "backward": {"rev-vdW-DF2_zero_point_change_to_the_top_eV": -0.01, "rev-vdW-DF2_prefactor_over_the_top_at_300_°C_per_s": "1.5e+13", "log10_rate_constant_per_s": {"rev-vdW-DF2": [1.4, 3.5, 5.0], "r²SCAN+rVV10": [-2.0, 0.8, 2.7], "optB88-vdW": [2.2, 4.2, 5.6], "RPBE": [2.3, 4.3, 5.7], "range": [4.3, 3.5, 3.0], "range_without_RPBE": [4.2, 3.4, 2.9]}}}, "in_rev-vdW-DF2": {"apart": {"SiFI2*": "Si to 1 Ni; I to 1 Si", "F*": "F to 1 Si", "SiI2*": "I to 1 Si; Si to 1 Ni and 3 Si"}, "along_the_path": {"before": {"eV_against_the_top_on_the_structures_mesh": 0.0, "parting_F1–Si2_Å": 1.99, "bonded": "F to 1 Si; Si to 1 Ni and 1 Si"}, "top": {"eV_against_the_top_on_the_structures_mesh": 0.0, "parting_F1–Si2_Å": 1.99, "bonded": "F to 1 Si; Si to 1 Ni and 1 Si"}, "after": {"eV_against_the_top_on_the_structures_mesh": -0.71, "parting_F1–Si2_Å": 3.95, "bonded": "F to 1 Si; Si to 1 Ni and 1 Si; I to 1 Si"}}, "at_the_top": {"bonds_to_the_slab_Å": {"F1–Si(s)": [1.8], "Si2–Ni(s)": [2.19], "Si2–Si(s)": [2.78]}, "own_bonds_Å": {"F1–Si2": 1.99, "Si2–I3": 2.49, "Si2–I4": 2.48}, "bader_charge_e": -0.44, "bader_charges_e": {"F1": -0.9, "Si2": 1.28, "I3": -0.42, "I4": -0.41}, "work_function_eV": {"clean": 4.92, "with_it": 4.89}, "d_band_centre_of_the_bonded_atoms_when_clean_eV": -2.02, "largest_move_of_a_slab_atom_Å": 0.13, "wavenumbers_cm-1": "12 25 28 52 62 112 122 176 189 361 400 434", "structure_Å": "F1 0.00 0.00 1.69; Si2 0.74 -1.82 1.99; I3 2.73 -1.15 3.32; I4 -1.01 -2.62 3.55; Si(s) 0.36 0.01 -0.07; Ni(s) 0.94 -2.27 -0.15"}}, "notes": ["Another path has a saddle in rev-vdW-DF2, at +0.33 eV from this top."], "notes_on_the_results": {"doubts": ["SiI2* moves an atom of the slab by 0.88 Å, so it doesn't simply lie on the face as that was cut."]}, "run_times": ["a search for a fragment's poses with the learned potential PET-MAD (94 atoms): 320 s on 16 vCPUs (AMD EPYC).", "a search for a step's saddles with the learned potential PET-MAD (94 atoms): 854 s on 16 vCPUs (Intel Xeon).", "rev-vdW-DF2 search for a saddle and its ends in our DFT code, with the learned potential PET-MAD choosing the steps (94 atoms): 2,782 s on 16 vCPUs (Intel Xeon).", "rev-vdW-DF2 relaxation of a slab in our DFT code (90 atoms): 40 s on 16 vCPUs (AMD EPYC).", "rev-vdW-DF2 single point on a slab in our DFT code, with a search for lower electronic states, 3 runs (90 to 94 atoms): 27 to 266 s each on 16 vCPUs (AMD EPYC).", "r²SCAN+rVV10 single point on a slab in our DFT code, with a search for lower electronic states, 2 runs (90 to 94 atoms): 126 to 132 s each on 16 vCPUs (AMD EPYC).", "optB88-vdW single point on a slab in our DFT code, with a search for lower electronic states, 2 runs (90 to 94 atoms): 44 to 146 s each on 16 vCPUs (AMD EPYC, Intel Xeon).", "RPBE single point on a slab in our DFT code, with a search for lower electronic states, 2 runs (90 to 94 atoms): 29 to 41 s each on 16 vCPUs (AMD EPYC).", "searches for saddles and their ends with a learned potential, and not DFT (94 atoms): 6 s on one shared H100.", "rev-vdW-DF2 force constants of an adsorbate by finite differences in our DFT code (94 atoms): 653 s on 16 vCPUs (AMD EPYC)."]}